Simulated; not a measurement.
{"formula": "GdPd2Ga", "space_group": "Pnma", "property": "Bader charges", "method": {"name": "r²SCAN, with Bader's analysis of the density", "program": "our DFT code", "known_error": "In our tests on over 100 crystals, our DFT code's and VASP's mean charges of an element differed by 0.01 e in the median, and by about 0.3 e at most, in perchlorates, where our DFT code's match a calculation with all the electrons."}, "notes": ["A Bader charge is not an oxidation state: in a salt it's usually smaller, and in an alloy it also counts how the atoms share the space.", "Our own script averages the atoms' charges, and gives any maximum of the density on a bond between two like atoms of a non-metal or metalloid to those atoms.", "Electrons between the atoms, as in an electride, count as an atom's unless the density has a maximum there.", "The remaining notes are on the crystal's structure and ground state.", "r²SCAN can choose the wrong magnetic order in a metal."], "caution": "The crystal's structure or ground state is in some doubt; see the notes after the results.", "values": {"mean_charges_e": {"Gd": 1.61, "Pd": -0.87, "Ga": 0.13}, "mean_basin_volumes_Å3": {"Gd": 17.4, "Pd": 21.0, "Ga": 14.6}}, "structure": {"cell": {"a": 7.423, "b": 7.087, "c": 5.62}, "sites": [["Gd", "4c", 0.0309, 0.25, 0.1451], ["Pd", "8d", 0.1801, 0.0521, 0.5903], ["Ga", "4c", 0.3824, 0.25, 0.8555]], "relaxed_in": "r²SCAN", "starting_structure": "a calculated one from the Materials Project"}, "ground_state": {"method": "r²SCAN", "program": "our DFT code", "energy_above_hull_meV_per_atom": 0, "magnetic_order": "ferromagnetic", "kind_of_order_is_decided_in_this_method": false}, "notes_on_the_results": {"notes": ["The remaining notes are on the crystal's structure and ground state.", "The magnetic order is undecided, since the lowest states are too close to rank with confidence."]}, "run_times": {"this_property": ["Our DFT code, r²SCAN single point with Bader charges (16 atoms, 300 k-points, spin-polarised): 1.9 min on 16 vCPUs (AMD EPYC)."]}}